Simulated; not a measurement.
{"formula": "SrLaRh", "space_group": "P3m1", "property": "relaxed structure and formation energy", "method": {"name": "r²SCAN+rVV10", "program": "dft", "known_error": "On layered crystals in our tests, it missed measured formation enthalpies by 0.08 eV per atom and volumes by 1.9% on average. Its competing phases and elements may have used any of our builds. Put on one zero, their energies agreed within 0.13 meV per atom in nine of ten, but about one magnetic run in fifty ended in another state."}, "notes": ["A learned potential took the relaxation's first steps, and DFT finished it. No distortion of lower symmetry was looked for, except any that an order of spins or orbitals brings, so the crystal may be unstable against one.", "The hull is built from a list of measured and predicted phases of these elements, in the same method. Most of those were relaxed by a learned potential and then loosely by DFT, which in a few left the potential's cell as it was.", "In our tests the cohesive energies of 22 transition metals missed by 0.4 eV per atom on average, and a compound carries its elements' errors in proportion.", "The states at the Fermi level are averaged over about 0.1 eV."], "structure": {"cell": {"a": 4.165, "c": 6.937}, "sites": [["Sr", "1a", 0, 0, 0], ["La", "1b", "1/3", "2/3", 0.4667], ["Rh", "1c", "2/3", "1/3", 0.2738]], "relaxed_in": "r²SCAN+rVV10", "before_relaxation": {"source": "a calculated one from the Alexandria database", "space_group": "P3m1", "cell": {"a": 4.211, "c": 6.931}, "sites": [["Sr", "1a", 0, 0, 0], ["La", "1b", "1/3", "2/3", 0.4686], ["Rh", "1c", "2/3", "1/3", 0.2741]]}}, "values": {"formation_energy_eV_per_atom": -0.389, "energy_above_hull_meV_per_atom": 129, "cohesive_energy_eV_per_atom": 4.39, "band_gap_eV": 0.0, "states_at_fermi_level_per_eV_per_atom": 0.37, "unenhanced_sommerfeld_coefficient_mJ_per_K2_per_mol_of_atoms": 0.88, "density_g_per_cm3": 5.25, "volume_Å3_per_atom": 34.74, "magnetic_order": "none", "dimensions_of_bonding": 2, "is_polar": true, "nearest_neighbours_Å": {"La–Rh": 2.75, "Sr–Rh": 3.06}, "neighbours": {"Sr": "3 Rh at 3.06 Å", "La": "3 Rh at 2.75 Å", "Rh": "3 La at 2.75 Å and 3 Sr at 3.06 Å"}, "lowest_mixture_of_other_formulas": [{"formula": "LaRh", "space_group": "P6_3/mmc", "share_of_atoms": 0.667, "formation_energy_eV_per_atom": -0.777, "structure_is_from": "Alexandria"}, {"formula": "Sr", "share_of_atoms": 0.333}], "energy_above_that_mixture_meV_per_atom": 129}, "notes_on_the_results": {"notes": ["The strongest bonds, judged by their lengths, form layers, and the shortest contact between those is Sr–La at 4.41 Å.", "The formation energy is relative to fcc Sr (ferromagnetic in r²SCAN+rVV10, unlike the real metal; the moments lower that metal by about 8 meV per Sr atom), double hcp La and fcc Rh.", "Another structure of this formula, one built by analogy with a form of LaMgRh, in space group Pnma, lies 62 meV per atom above the crystal.", "No lower state came from starting with parallel spins."]}, "run_times": {"relaxation_and_ground_state": ["The learned potential PET-MAD, first guess at the structure, which DFT may not use (3 atoms): 15 s on 4 vCPUs (Intel Xeon).", "r²SCAN+rVV10 single point, 4 runs (3 atoms): from 7 s (375 k-points, light settings) to 28 s (144 k-points, spin-polarised) on 4 vCPUs (Intel Xeon), summing to 62 s.", "r²SCAN+rVV10 relaxation (3 atoms, 450 k-points, 7 steps): 34 s on 4 vCPUs (Intel Xeon).", "r²SCAN+rVV10 relaxation (3 atoms, 2,430 k-points, 5 steps): 24 s on 16 vCPUs (Intel Xeon).", "r²SCAN+rVV10 single point with band energies (3 atoms, 450 k-points, bands at 231 k-points): 23 s on 4 vCPUs (Intel Xeon).", "Together these used 15 vCPU-minutes."]}}